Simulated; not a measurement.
{"pair": "As–Lu", "atomic_numbers": [33, 71], "series": ["Short-range repulsion between As and another atom", "Short-range repulsion between Lu and another atom"], "about": "The energy of two neutral atoms as they're pushed together, over that of the separate atoms in the same method. It sets how an ion scatters and slows in plasma etching, sputtering and implantation. Each value is that of the lowest electronic state found with the nuclei at rest. A real collision can be too fast to stay in that state, and can eject electrons, and in a solid the neighbours change the last few eV.", "method": "All-electron calculations in PySCF, spin-unrestricted, with scalar relativity (spin-free X2C), Gaussian nuclei, density fitting and no spin–orbit coupling. The basis is Dyall's uncontracted all-electron triple-zeta one, to which we added even-tempered diffuse functions, and d and f functions in its gaps. It has no counterpoise correction. Of the functionals, r²SCAN is the main one, and only ωB97M-V has a term for dispersion.", "search": "At each distance r²SCAN searched the spins and the numbers of filled σ, π, δ and φ orbitals, in the like double-zeta basis, with real orbitals and the symmetry C2v. It moved one electron at a time, tried the neighbouring distances' configurations and orbitals, and tried opposite spins on the two atoms. The other methods ranked up to twelve of its configurations within 2 eV of its lowest, in that basis. Its own lowest few and each of theirs were then run in the triple-zeta basis, where each method gives its lowest. They all start from r²SCAN's orbitals, so they can miss a state that it puts higher or lacks, as where Hartree–Fock would part the two spins further, or slide into another of the same symmetry. No solution's stability was tested, so one may be a saddle point, and too high. For each free atom, up to eight within 2 eV were run in every method. A d-block atom was also run from every high-spin filling of its s and d orbitals, and of their hybrids. Under about 100 eV, Hartree–Fock then made a like search of its own for the pair, and gives the lower of its two results. MP2 and CCSD(T) weren't run on that search's states.", "correlated_methods": "CCSD(T) is unrestricted MP2 in the triple-zeta basis, plus the difference between CCSD(T) and MP2 in the double-zeta one, without its highest empty orbitals. For the pair it's the lowest over the configurations that are lowest in r²SCAN, ωB97M-V or MP2. A run with an amplitude over 0.6 has broken down, and isn't counted, for the pair or for an atom. CCSD(T) also needs the same Hartree–Fock determinant in both bases. So under 100 eV it isn't given where a jump in the difference between their MP2 correlation energies suggests otherwise, as at about 0.2% of points. MP2 and CCSD(T) correlate the outer 40 of the 104 electrons, and are given only at distances where a gap still lies between those and the rest. In MP2 tests of four heavy pairs that freeze shallow shells, that raised the repulsion by up to 4% at 20 to 110 eV, and by up to 16% at a few eV.", "formulas": "ZBL, Kr–C and Molière aren't calculations of this pair. They're the general screened Coulomb formulas that simulators of sputtering and implantation use, with the last two on Firsov's screening length, as in SDTrimSP's manual (Mutzke et al., report IPP 2019-02).", "numerical_checks": "A sample of 89 pairs was searched again, about twice as widely. Atoms with open d shells are the hardest to search, and there is one such atom in 39 of those pairs, and two in 14. Of the sample's 1845 distances, the second search was over 0.05 eV lower at 5 (at worst by 0.08 eV, for Mg–La at 2.2 Å, or 4% of its energy of 2.11 eV), and the first at 4 (at worst by 0.12 eV, for Br–Zr at 2 Å, or 7.1% of its energy of -1.67 eV). At 24 test geometries of 12 pairs, a much finer grid, exact integrals on the same density, and dropping fewer nearly dependent functions each moved r²SCAN's repulsion by at most 0.004 eV, and at most 0.7%.", "lab_check": "This sort of pair hasn't been checked against measurements, which we have only for pairs of noble gases. Pairs of noble gases missed our check against 26 curves of 14 pairs, which were fitted to the scattering of fast beams between 1954 and 1974, and mostly come from one review (Leonas, Sov. Phys. Usp. 15, 266 (1973)). At the middles of those curves, from 0.4 to 78 eV, r²SCAN's closest approach is off by a mean 5.4% (the mark was 5%, the signed mean is +3.7% and the worst 13%), CCSD(T)'s by 5.4% and the ZBL formula's by 9.7%. In its changes between pairs, of a mean 0.61 Å, r²SCAN is off by 21% (the mark was a third), with the right sign in 219 of the 222 over 0.1 Å.", "free_atoms_in_r²SCAN": {"As": {"spin": 3, "highest_filled_level_eV": -6.31}, "Lu": {"spin": 1, "highest_filled_level_eV": -2.62}}, "energies_eV": [{"distance_Å": 0.35, "r²SCAN": 8151.0, "LDA": 8134.8, "PBE0": 8146.0, "ωB97M-V": 8150.9, "Hartree–Fock": 8147.0, "ZBL": 9038.7, "Kr–C": 8279.5, "Molière": 9359.6}, {"distance_Å": 0.4, "r²SCAN": 5503.8, "LDA": 5491.3, "PBE0": 5500.7, "ωB97M-V": 5504.6, "Hartree–Fock": 5501.9, "ZBL": 6236.4, "Kr–C": 5669.5, "Molière": 6702.7}, {"distance_Å": 0.45, "r²SCAN": 3854.9, "LDA": 3845.0, "PBE0": 3852.9, "ωB97M-V": 3856.3, "Hartree–Fock": 3854.5, "ZBL": 4424.2, "Kr–C": 3986.5, "Molière": 4902.9}, {"distance_Å": 0.5, "r²SCAN": 2772.1, "LDA": 2763.9, "PBE0": 2770.8, "ωB97M-V": 2773.8, "Hartree–Fock": 2773.0, "ZBL": 3210.3, "Kr–C": 2865.2, "Molière": 3642.7}, {"distance_Å": 0.6, "r²SCAN": 1481.7, "LDA": 1475.5, "PBE0": 1481.7, "ωB97M-V": 1484.0, "Hartree–Fock": 1485.6, "MP2": 1479.4, "CCSD(T)": 1481.6, "ZBL": 1781.4, "Kr–C": 1559.7, "Molière": 2078.4}, {"distance_Å": 0.7, "r²SCAN": 812.5, "LDA": 808.1, "PBE0": 812.8, "ωB97M-V": 814.4, "Hartree–Fock": 815.5, "MP2": 809.6, "CCSD(T)": 811.6, "ZBL": 1041.9, "Kr–C": 895.3, "Molière": 1222.9}, {"distance_Å": 0.8, "r²SCAN": 472.7, "LDA": 469.2, "PBE0": 473.2, "ωB97M-V": 474.5, "Hartree–Fock": 476.0, "MP2": 470.3, "CCSD(T)": 472.2, "ZBL": 633.8, "Kr–C": 534.1, "Molière": 735.2}, {"distance_Å": 0.9, "r²SCAN": 289.1, "LDA": 286.1, "PBE0": 289.7, "ωB97M-V": 290.8, "Hartree–Fock": 293.1, "MP2": 287.3, "CCSD(T)": 289.2, "ZBL": 397.6, "Kr–C": 327.6, "Molière": 449.1}, {"distance_Å": 1.0, "r²SCAN": 181.5, "LDA": 178.9, "PBE0": 182.3, "ωB97M-V": 183.3, "Hartree–Fock": 186.0, "MP2": 180.5, "CCSD(T)": 182.1, "ZBL": 256.0, "Kr–C": 205.1, "Molière": 277.8}, {"distance_Å": 1.1, "r²SCAN": 114.9, "LDA": 112.6, "PBE0": 115.7, "ωB97M-V": 116.6, "Hartree–Fock": 119.6, "MP2": 114.2, "CCSD(T)": 115.8, "ZBL": 168.6, "Kr–C": 130.5, "Molière": 173.6}, {"distance_Å": 1.2, "r²SCAN": 73.33, "LDA": 71.01, "PBE0": 74.11, "ωB97M-V": 74.44, "Hartree–Fock": 77.84, "MP2": 72.43, "CCSD(T)": 73.88, "ZBL": 113.3, "Kr–C": 83.95, "Molière": 109.3}, {"distance_Å": 1.3, "r²SCAN": 47.07, "LDA": 44.71, "PBE0": 47.49, "ωB97M-V": 47.72, "Hartree–Fock": 51.39, "MP2": 46.05, "CCSD(T)": 47.38, "ZBL": 77.53, "Kr–C": 54.52, "Molière": 69.37}, {"distance_Å": 1.4, "r²SCAN": 30.18, "LDA": 28.06, "PBE0": 30.56, "ωB97M-V": 30.75, "Hartree–Fock": 34.29, "MP2": 29.36, "CCSD(T)": 30.54, "ZBL": 53.96, "Kr–C": 35.67, "Molière": 44.28}, {"distance_Å": 1.5, "r²SCAN": 19.21, "LDA": 17.33, "PBE0": 19.61, "ωB97M-V": 19.78, "Hartree–Fock": 23.14, "MP2": 18.78, "CCSD(T)": 19.69, "ZBL": 38.12, "Kr–C": 23.48, "Molière": 28.4}, {"distance_Å": 1.6, "r²SCAN": 11.81, "LDA": 10.18, "PBE0": 12.24, "ωB97M-V": 12.45, "Hartree–Fock": 15.62, "MP2": 11.57, "CCSD(T)": 12.44, "ZBL": 27.31, "Kr–C": 15.54, "Molière": 18.3}, {"distance_Å": 1.8, "r²SCAN": 3.161, "LDA": 1.795, "PBE0": 3.528, "ωB97M-V": 3.804, "Hartree–Fock": 6.526, "MP2": 2.922, "CCSD(T)": 3.707, "ZBL": 14.53, "Kr–C": 6.885, "Molière": 7.685}, {"distance_Å": 2.0, "r²SCAN": -0.893, "LDA": -2.081, "PBE0": -0.6, "ωB97M-V": -0.276, "Hartree–Fock": 1.979, "MP2": -1.085, "CCSD(T)": -0.468, "ZBL": 8.033, "Kr–C": 3.091, "Molière": 3.267}, {"distance_Å": 2.2, "r²SCAN": -2.474, "LDA": -3.563, "PBE0": -2.241, "ωB97M-V": -1.887, "Hartree–Fock": 0.005, "MP2": -2.617, "CCSD(T)": -2.177, "ZBL": 4.578, "Kr–C": 1.402, "Molière": 1.403}], "closest_approach": {"about": "The turning point of a head-on collision with that energy in the centre-of-mass frame, by interpolating each method's energies.", "values": [{"energy_eV": 1, "distance_Å": {"r²SCAN": 1.885, "LDA": 1.83, "PBE0": 1.901, "ωB97M-V": 1.916, "Hartree–Fock": 2.054, "MP2": 1.875, "CCSD(T)": 1.909, "ZBL": 2.78, "Kr–C": 2.286, "Molière": 2.281}, "formulas'_errors_in_%_of_r²SCAN's_distance": {"ZBL": 47.5, "Kr–C": 21.3, "Molière": 21.0}, "of_the_methods_but_Hartree–Fock": {"spread_in_%_of_r²SCAN's_distance": 4.6, "against_ZBL": "all stop the atoms closer together"}}, {"energy_eV": 3, "distance_Å": {"r²SCAN": 1.806, "LDA": 1.76, "PBE0": 1.819, "ωB97M-V": 1.829, "Hartree–Fock": 1.946, "MP2": 1.797, "CCSD(T)": 1.825, "ZBL": 2.356, "Kr–C": 2.008, "Molière": 2.02}, "formulas'_errors_in_%_of_r²SCAN's_distance": {"ZBL": 30.5, "Kr–C": 11.2, "Molière": 11.9}, "of_the_methods_but_Hartree–Fock": {"spread_in_%_of_r²SCAN's_distance": 3.8, "against_ZBL": "all stop the atoms closer together"}}, {"energy_eV": 10, "distance_Å": {"r²SCAN": 1.631, "LDA": 1.603, "PBE0": 1.639, "ωB97M-V": 1.643, "Hartree–Fock": 1.707, "MP2": 1.627, "CCSD(T)": 1.643, "ZBL": 1.925, "Kr–C": 1.708, "Molière": 1.739}, "formulas'_errors_in_%_of_r²SCAN's_distance": {"ZBL": 18.0, "Kr–C": 4.7, "Molière": 6.6}, "of_the_methods_but_Hartree–Fock": {"spread_in_%_of_r²SCAN's_distance": 2.5, "against_ZBL": "all stop the atoms closer together"}}, {"energy_eV": 30, "distance_Å": {"r²SCAN": 1.401, "LDA": 1.386, "PBE0": 1.404, "ωB97M-V": 1.406, "Hartree–Fock": 1.434, "MP2": 1.395, "CCSD(T)": 1.404, "ZBL": 1.571, "Kr–C": 1.441, "Molière": 1.488}, "formulas'_errors_in_%_of_r²SCAN's_distance": {"ZBL": 12.1, "Kr–C": 2.8, "Molière": 6.2}, "of_the_methods_but_Hartree–Fock": {"spread_in_%_of_r²SCAN's_distance": 1.4, "against_ZBL": "all stop the atoms closer together"}}, {"energy_eV": 100, "distance_Å": {"r²SCAN": 1.131, "LDA": 1.126, "PBE0": 1.133, "ωB97M-V": 1.134, "Hartree–Fock": 1.141, "MP2": 1.129, "CCSD(T)": 1.133, "ZBL": 1.232, "Kr–C": 1.16, "Molière": 1.22}, "formulas'_errors_in_%_of_r²SCAN's_distance": {"ZBL": 9.0, "Kr–C": 2.6, "Molière": 7.8}, "of_the_methods_but_Hartree–Fock": {"spread_in_%_of_r²SCAN's_distance": 0.7, "against_ZBL": "all stop the atoms closer together"}}, {"energy_eV": 300, "distance_Å": {"r²SCAN": 0.892, "LDA": 0.89, "PBE0": 0.893, "ωB97M-V": 0.893, "Hartree–Fock": 0.895, "MP2": 0.891, "CCSD(T)": 0.892, "ZBL": 0.963, "Kr–C": 0.919, "Molière": 0.984}, "formulas'_errors_in_%_of_r²SCAN's_distance": {"ZBL": 8.0, "Kr–C": 2.9, "Molière": 10.3}, "of_the_methods_but_Hartree–Fock": {"spread_in_%_of_r²SCAN's_distance": 0.4, "against_ZBL": "all stop the atoms closer together"}}, {"energy_eV": 1000, "distance_Å": {"r²SCAN": 0.664, "LDA": 0.664, "PBE0": 0.665, "ωB97M-V": 0.665, "Hartree–Fock": 0.665, "MP2": 0.664, "CCSD(T)": 0.664, "ZBL": 0.708, "Kr–C": 0.679, "Molière": 0.739}, "formulas'_errors_in_%_of_r²SCAN's_distance": {"ZBL": 6.6, "Kr–C": 2.3, "Molière": 11.2}, "of_the_methods_but_Hartree–Fock": {"spread_in_%_of_r²SCAN's_distance": 0.2, "against_ZBL": "all stop the atoms closer together"}}, {"energy_eV": 3000, "distance_Å": {"r²SCAN": 0.4879, "LDA": 0.4874, "PBE0": 0.4878, "ωB97M-V": 0.4879, "Hartree–Fock": 0.4879, "ZBL": 0.511, "Kr–C": 0.4929, "Molière": 0.534}, "formulas'_errors_in_%_of_r²SCAN's_distance": {"ZBL": 4.7, "Kr–C": 1.0, "Molière": 9.4}, "of_the_methods_but_Hartree–Fock": {"spread_in_%_of_r²SCAN's_distance": 0.1, "against_ZBL": "all stop the atoms closer together"}}]}, "momentum_transfer_cross_section": {"about": "The classical scattering integral of 1 − cos θ over the impact area, at that energy in the centre-of-mass frame, by our own quadrature. A calculated curve counts only where it's positive, so the pair's attraction is left out. The nuclear stopping is the energy that the moving atom loses to one at rest, integrated over the impact area, and so is that area times half its loss in a head-on collision. It's for the elements' mean masses, and leaves out electronic stopping.", "values": [{"energy_eV": 100, "area_Å²": {"r²SCAN": 4.63, "LDA": 4.57, "PBE0": 4.64, "ωB97M-V": 4.65, "Hartree–Fock": 4.73, "MP2": 4.6, "CCSD(T)": 4.64, "ZBL": 5.51, "Kr–C": 4.82, "Molière": 5.26}, "formulas'_errors_in_%_of_r²SCAN's_area": {"ZBL": 19.0, "Kr–C": 4.1, "Molière": 13.6}, "nuclear_stopping": {"As on Lu": {"energy_in_the_laboratory_eV": 143, "eV_Å²": {"r²SCAN": 278.0, "ZBL": 330.0}}, "Lu on As": {"energy_in_the_laboratory_eV": 334, "eV_Å²": {"r²SCAN": 648.0, "ZBL": 772.0}}}}, {"energy_eV": 300, "area_Å²": {"r²SCAN": 2.96, "LDA": 2.94, "PBE0": 2.96, "ωB97M-V": 2.97, "Hartree–Fock": 2.98, "MP2": 2.95, "CCSD(T)": 2.96, "ZBL": 3.44, "Kr–C": 3.11, "Molière": 3.51}, "formulas'_errors_in_%_of_r²SCAN's_area": {"ZBL": 16.2, "Kr–C": 5.1, "Molière": 18.8}, "nuclear_stopping": {"As on Lu": {"energy_in_the_laboratory_eV": 428, "eV_Å²": {"r²SCAN": 532.0, "ZBL": 618.0}}, "Lu on As": {"energy_in_the_laboratory_eV": 1001, "eV_Å²": {"r²SCAN": 1240.0, "ZBL": 1440.0}}}}, {"energy_eV": 1000, "area_Å²": {"r²SCAN": 1.67, "LDA": 1.66, "PBE0": 1.67, "ωB97M-V": 1.67, "Hartree–Fock": 1.67, "MP2": 1.67, "CCSD(T)": 1.67, "ZBL": 1.92, "Kr–C": 1.76, "Molière": 2.07}, "formulas'_errors_in_%_of_r²SCAN's_area": {"ZBL": 14.9, "Kr–C": 5.6, "Molière": 23.9}, "nuclear_stopping": {"As on Lu": {"energy_in_the_laboratory_eV": 1428, "eV_Å²": {"r²SCAN": 1000.0, "ZBL": 1150.0}}, "Lu on As": {"energy_in_the_laboratory_eV": 3335, "eV_Å²": {"r²SCAN": 2340.0, "ZBL": 2680.0}}}}, {"energy_eV": 3000, "area_Å²": {"r²SCAN": 0.936, "LDA": 0.935, "PBE0": 0.936, "ωB97M-V": 0.937, "Hartree–Fock": 0.936, "ZBL": 1.04, "Kr–C": 0.963, "Molière": 1.14}, "formulas'_errors_in_%_of_r²SCAN's_area": {"ZBL": 10.9, "Kr–C": 2.8, "Molière": 21.9}, "nuclear_stopping": {"As on Lu": {"energy_in_the_laboratory_eV": 4285, "eV_Å²": {"r²SCAN": 1680.0, "ZBL": 1870.0}}, "Lu on As": {"energy_in_the_laboratory_eV": 10006, "eV_Å²": {"r²SCAN": 3930.0, "ZBL": 4360.0}}}}]}, "electronic_states": {"about": "In r²SCAN. The screening is the energy as a share of the bare nuclei's repulsion. The spin is the excess of electrons with one spin over those with the other, or 2S. Where S² is well over S(S + 1), the determinant mixes several spin states, and its spin needn't be the true ground state's. Other methods' spins are given where their lowest configuration's differs. A dipole is positive if the second atom's end is. The next configuration's energy is over the lowest's, and is given only where one that was run lies within 1 eV. It has to differ in its numbers of σ, π, δ or φ electrons, or of doubly filled orbitals.", "values": [{"distance_Å": 0.35, "screening": 0.0846, "electrons": "37 σ, 43 π, 20 δ, 4 φ", "spin": 2, "S²": 2.01, "highest_filled_level_eV": -5.05, "dipole_D": -0.93, "next_configuration_eV": 0.61, "starts_tried": 10}, {"distance_Å": 0.4, "screening": 0.0653, "electrons": "36 σ, 44 π, 20 δ, 4 φ", "spin": 0, "S²": 0.0, "highest_filled_level_eV": -6.57, "dipole_D": 1.22, "starts_tried": 7}, {"distance_Å": 0.45, "screening": 0.0514, "electrons": "36 σ, 44 π, 20 δ, 4 φ", "spin": 0, "S²": 0.0, "highest_filled_level_eV": -6.92, "dipole_D": 2.57, "starts_tried": 6}, {"distance_Å": 0.5, "screening": 0.0411, "electrons": "36 σ, 44 π, 20 δ, 4 φ", "spin": 0, "S²": 0.0, "highest_filled_level_eV": -6.12, "dipole_D": 2.87, "starts_tried": 9}, {"distance_Å": 0.6, "screening": 0.0264, "electrons": "37 σ, 44 π, 19 δ, 4 φ", "spin": 2, "S²": 2.0, "highest_filled_level_eV": -5.03, "dipole_D": 4.26, "next_configuration_eV": 0.1, "starts_tried": 19}, {"distance_Å": 0.7, "screening": 0.0169, "electrons": "38 σ, 44 π, 18 δ, 4 φ", "spin": 2, "S²": 2.01, "highest_filled_level_eV": -5.1, "dipole_D": 4.44, "next_configuration_eV": 0.84, "starts_tried": 21}, {"distance_Å": 0.8, "screening": 0.0112, "electrons": "38 σ, 44 π, 18 δ, 4 φ", "spin": 2, "S²": 2.01, "highest_filled_level_eV": -4.2, "dipole_D": 3.84, "next_configuration_eV": 0.73, "starts_tried": 20}, {"distance_Å": 0.9, "screening": 0.00771, "electrons": "38 σ, 44 π, 18 δ, 4 φ", "spin": 2, "S²": 2.01, "highest_filled_level_eV": -3.26, "dipole_D": 3.61, "next_configuration_eV": 0.54, "starts_tried": 18}, {"distance_Å": 1.0, "screening": 0.00538, "electrons": "39 σ, 44 π, 17 δ, 4 φ", "spin": 2, "S²": 2.0, "highest_filled_level_eV": -3.91, "dipole_D": 0.94, "next_configuration_eV": 0.4, "starts_tried": 18}, {"distance_Å": 1.1, "screening": 0.00375, "electrons": "39 σ, 44 π, 17 δ, 4 φ", "spin": 2, "S²": 2.0, "highest_filled_level_eV": -3.99, "dipole_D": 1.28, "next_configuration_eV": 0.94, "starts_tried": 16}, {"distance_Å": 1.2, "screening": 0.00261, "electrons": "39 σ, 44 π, 17 δ, 4 φ", "spin": 2, "S²": 2.01, "highest_filled_level_eV": -3.51, "dipole_D": 1.43, "spin_in_other_methods": {"LDA": 0, "PBE0": 0, "ωB97M-V": 0, "MP2": 0, "CCSD(T)": 0}, "next_configuration_eV": 0.34, "starts_tried": 16}, {"distance_Å": 1.3, "screening": 0.00181, "electrons": "40 σ, 44 π, 16 δ, 4 φ", "spin": 0, "S²": 0.0, "highest_filled_level_eV": -4.11, "dipole_D": -0.14, "next_configuration_eV": 0.14, "starts_tried": 14}, {"distance_Å": 1.4, "screening": 0.00125, "electrons": "40 σ, 44 π, 16 δ, 4 φ", "spin": 0, "S²": 0.0, "highest_filled_level_eV": -4.15, "dipole_D": -0.26, "next_configuration_eV": 0.53, "starts_tried": 12}, {"distance_Å": 1.5, "screening": 0.000854, "electrons": "40 σ, 44 π, 16 δ, 4 φ", "spin": 0, "S²": 0.35, "highest_filled_level_eV": -4.2, "dipole_D": -0.03, "next_configuration_eV": 0.4, "starts_tried": 14}, {"distance_Å": 1.6, "screening": 0.00056, "electrons": "40 σ, 44 π, 16 δ, 4 φ", "spin": 0, "S²": 0.48, "highest_filled_level_eV": -4.29, "dipole_D": 0.95, "spin_in_other_methods": {"Hartree–Fock": 2}, "next_configuration_eV": 0.3, "starts_tried": 14}, {"distance_Å": 1.8, "screening": 0.000169, "electrons": "40 σ, 44 π, 16 δ, 4 φ", "spin": 0, "S²": 0.09, "highest_filled_level_eV": -4.41, "dipole_D": 2.87, "next_configuration_eV": 0.49, "starts_tried": 14}, {"distance_Å": 2.0, "screening": -5.3e-05, "electrons": "40 σ, 44 π, 16 δ, 4 φ", "spin": 0, "S²": 0.0, "highest_filled_level_eV": -4.76, "dipole_D": 4.64, "next_configuration_eV": 0.75, "starts_tried": 14}, {"distance_Å": 2.2, "screening": -0.000161, "electrons": "40 σ, 44 π, 16 δ, 4 φ", "spin": 0, "S²": 0.0, "highest_filled_level_eV": -4.61, "dipole_D": 5.8, "next_configuration_eV": 0.68, "starts_tried": 15}]}, "convergence_with_the_basis": [{"distance_Å": 0.5, "r²SCAN_eV": {"double_zeta": 2806.0, "triple_zeta": 2772.1, "quadruple_zeta": 2767.3}, "triple_over_quadruple_in_%": 0.2}, {"distance_Å": 0.9, "r²SCAN_eV": {"double_zeta": 292.2, "triple_zeta": 289.1, "quadruple_zeta": 287.9}, "triple_over_quadruple_in_%": 0.4}, {"distance_Å": 1.4, "r²SCAN_eV": {"double_zeta": 30.16, "triple_zeta": 30.18, "quadruple_zeta": 30.04}, "triple_over_quadruple_in_%": 0.5}, {"distance_Å": 1.8, "r²SCAN_eV": {"double_zeta": 3.129, "triple_zeta": 3.161, "quadruple_zeta": 3.149}, "triple_over_quadruple_in_%": 0.4}], "against_VASP": {"about": "How close VASP's PAW files can come. These are other runs than those above: r²SCAN without spin and with Fermi smearing of 0.3 eV, for the pair and its atoms, so that both codes treat spin and occupations alike. The values are free energies. VASP had its PBE-made files, a cubic box of 11 Å and the stated cutoff. Its error is against PySCF with all electrons, and includes those of its frozen cores, its overlapping spheres, its cutoff and its box, and that of PySCF's basis. The box's reached 3.5% in tests with Cs, at 3 eV. VASP's error is given as a percentage only where the all-electron repulsion is over 3 eV. A null is a run that didn't converge or finish, as VASP's may not where its spheres overlap far.", "values": [{"distance_Å": 1.0, "all_electrons_eV": 180.8, "VASP_eV": {"As and Lu_3 at 400 eV": 74.54, "As_d and Lu at 400 eV": 297.6, "As_sv_GW and Lu at 900 eV": 375.4}, "error_in_%": {"As and Lu_3 at 400 eV": -58.8, "As_d and Lu at 400 eV": 64.6, "As_sv_GW and Lu at 900 eV": 107.7}}, {"distance_Å": 1.1, "all_electrons_eV": 114.3, "VASP_eV": {"As and Lu_3 at 400 eV": 51.48, "As_d and Lu at 400 eV": 170.1, "As_sv_GW and Lu at 900 eV": 214.9}, "error_in_%": {"As and Lu_3 at 400 eV": -55.0, "As_d and Lu at 400 eV": 48.8, "As_sv_GW and Lu at 900 eV": 88.1}}, {"distance_Å": 1.2, "all_electrons_eV": 72.51, "VASP_eV": {"As and Lu_3 at 400 eV": 36.34, "As_d and Lu at 400 eV": 96.25, "As_sv_GW and Lu at 900 eV": 121.6}, "error_in_%": {"As and Lu_3 at 400 eV": -49.9, "As_d and Lu at 400 eV": 32.7, "As_sv_GW and Lu at 900 eV": 67.7}}, {"distance_Å": 1.3, "all_electrons_eV": 46.11, "VASP_eV": {"As and Lu_3 at 400 eV": 26.26, "As_d and Lu at 400 eV": 54.53, "As_sv_GW and Lu at 900 eV": 68.39}, "error_in_%": {"As and Lu_3 at 400 eV": -43.1, "As_d and Lu at 400 eV": 18.3, "As_sv_GW and Lu at 900 eV": 48.3}}, {"distance_Å": 1.4, "all_electrons_eV": 29.28, "VASP_eV": {"As and Lu_3 at 400 eV": 19.19, "As_d and Lu at 400 eV": 31.35, "As_sv_GW and Lu at 900 eV": 38.63}, "error_in_%": {"As and Lu_3 at 400 eV": -34.5, "As_d and Lu at 400 eV": 7.1, "As_sv_GW and Lu at 900 eV": 31.9}}, {"distance_Å": 1.5, "all_electrons_eV": 18.33, "VASP_eV": {"As and Lu_3 at 400 eV": 13.75, "As_d and Lu at 400 eV": 18.39, "As_sv_GW and Lu at 900 eV": 22.01}, "error_in_%": {"As and Lu_3 at 400 eV": -25.0, "As_d and Lu at 400 eV": 0.4, "As_sv_GW and Lu at 900 eV": 20.1}}, {"distance_Å": 1.6, "all_electrons_eV": 10.93, "VASP_eV": {"As and Lu_3 at 400 eV": 9.11, "As_d and Lu at 400 eV": 10.76, "As_sv_GW and Lu at 900 eV": 12.4}, "error_in_%": {"As and Lu_3 at 400 eV": -16.6, "As_d and Lu at 400 eV": -1.5, "As_sv_GW and Lu at 900 eV": 13.5}}, {"distance_Å": 1.8, "all_electrons_eV": 2.276, "VASP_eV": {"As and Lu_3 at 400 eV": 2.075, "As_d and Lu at 400 eV": 2.463, "As_sv_GW and Lu at 900 eV": 2.609}}, {"distance_Å": 2.0, "all_electrons_eV": -1.758, "VASP_eV": {"As and Lu_3 at 400 eV": -1.803, "As_d and Lu at 400 eV": -1.623, "As_sv_GW and Lu at 900 eV": -1.636}}, {"distance_Å": 2.2, "all_electrons_eV": -3.415, "VASP_eV": {"As and Lu_3 at 400 eV": -3.447, "As_d and Lu at 400 eV": -3.35, "As_sv_GW and Lu at 900 eV": -3.345}}, {"distance_Å": 2.4, "all_electrons_eV": -3.873, "VASP_eV": {"As and Lu_3 at 400 eV": -3.887, "As_d and Lu at 400 eV": -3.83, "As_sv_GW and Lu at 900 eV": -3.822}}]}, "run_times": ["a free atom's levels in PySCF, in r²SCAN and then Hartree–Fock, to choose its frozen core, 2 runs (1 atoms): 3 to 18 s each on 16 vCPUs (AMD EPYC, Intel Xeon).", "all-electron runs of a free atom in PySCF: a search of its configurations in r²SCAN, and then LDA, PBE0, ωB97M-V, Hartree–Fock, MP2 and CCSD(T), 2 runs (1 atoms): 27 to 193 s each on 16 vCPUs (AMD EPYC, Intel Xeon).", "all-electron runs of the pair at each distance in PySCF: a search of its configurations in r²SCAN, and then LDA, PBE0, ωB97M-V, Hartree–Fock, MP2 and CCSD(T) (2 atoms): 12,488 s on 32 vCPUs (AMD EPYC).", "a search of the pair's configurations, in all-electron Hartree–Fock in PySCF (2 atoms): 3,666 s on 32 vCPUs (AMD EPYC).", "all-electron runs of a free atom in PySCF, from each high-spin filling of its s and d orbitals: r²SCAN, LDA, PBE0, ωB97M-V, Hartree–Fock, MP2 and CCSD(T) (1 atoms): 280 s on 16 vCPUs (AMD EPYC).", "all-electron r²SCAN single points without spin in PySCF, of the pair and its atoms (2 atoms): 279 s on 16 vCPUs (AMD EPYC)."]}